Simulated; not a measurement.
{"formula": "Sm2Bi2Ti3O12", "space_group": "I4/mmm", "property": "band gap", "method": {"name": "HSE06, without phonons or spin–orbit coupling, but for the values that name the coupling", "program": "our DFT code", "known_error": "In our tests on 25 oxides of early transition metals to which it gave 2 to 4 eV, HSE06 missed the measured gap, mostly an edge of absorption, by 0.4 eV on average, and was usually too wide."}, "notes": ["Real 4f levels can lie within the gap, and absorb light below it.", "Coordinates of k are in the reciprocal axes of the conventional cell.", "The remaining notes are on the crystal's structure and ground state.", "Sm is calculated as trivalent, with its 4f electrons held in the core, so their moment and levels are left out. Its PAW file is pslibrary's, regenerated with an added f projector that was set by agreement with VASP.", "Sm's empty 4f level may really lie below the conduction band, and narrow the gap.", "The ground state's values with spin–orbit coupling are our DFT code's without it, plus the changes that VASP finds in r²SCAN, since our DFT code can't add it with our PAW files that hold 4f electrons in the core."], "caution": "Some of these results are doubtful; see the notes after them.", "structure": {"cell": {"a": 3.793, "c": 32.663}, "sites": [["Sm", "4e", 0, 0, 0.4343], ["Bi", "4e", 0, 0, 0.289], ["Ti", "2a", 0, 0, 0], ["Ti", "4e", 0, 0, 0.1271], ["O", "4c", 0, 0.5, 0], ["O", "4d", 0, 0.5, 0.25], ["O", "4e", 0, 0, 0.0587], ["O", "4e", 0, 0, 0.1815], ["O", "8g", 0, 0.5, 0.1136]], "relaxed_in": "r²SCAN", "starting_structure": "a calculated one from the Materials Project"}, "values": {"band_gap_eV": 3.66, "gap_type": "indirect", "valence_top_at": "zone-boundary point k = (0.5, 0.5, 0)", "conduction_bottom_at": "zone-boundary point k = (0, 0, 1)", "least_direct_gap_eV": 4.0, "least_direct_gap_at": "zone-boundary point k = (0, 0, 1)", "band_gap_with_spin_orbit_eV": 3.66, "least_direct_gap_with_spin_orbit_eV": 3.98}, "ground_state": {"method": "r²SCAN", "program": "our DFT code", "energy_above_hull_meV_per_atom": 35, "band_gap_eV": 2.53, "band_gap_with_spin_orbit_eV": 2.52, "magnetic_order_without_4f_moments": "none"}, "notes_on_the_results": {"notes": ["Spin–orbit coupling doesn't change the gap in VASP's r²SCAN on this structure, and so is taken not to change HSE06's. That is only an estimate. The least direct gap with it is estimated in the same way. The coupling can't be added in our DFT code, since our PAW files with 4f electrons in the core are only scalar-relativistic."]}, "run_times": {"this_property": ["Our DFT code, HSE06 single point with band energies (19 atoms, 49 k-points, bands at 6 k-points): 2.5 min on 16 vCPUs (AMD EPYC)."]}}